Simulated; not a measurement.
{"formula": "CuGaSeS", "space_group": "I2_12_12_1", "property": "point defect", "of": {"defect": "Cu vacancy"}, "method": {"name": "r²SCAN supercell at one k-point, searched from several starting structures in PBEsol, corrected for its size, and set against HSE06's band edges", "program": "VASP 6.6.1, with our DFT code for the band edges and the permittivity, and pydefect 0.10.1 for the correction", "known_error": "This sort of defect wasn't checked systematically, but donors' levels deeper than 0.1 eV were 0.4 eV from measured ones on average, and anion vacancies' 0.6 eV; formation energies were 0.5 eV off for Schottky and Frenkel pairs, nearly all in halides, and a like calculation of neutral oxygen vacancies was 0.8 eV off."}, "notes": ["Charges from +1 to −1 were calculated, in a supercell of 48 atoms whose images lie 10.2 Å apart. There, at one mean-value k-point, away from Γ, VASP relaxed six defect structures with PBEsol, and then, with r²SCAN, the best at each charge that the defect held. A relaxation stops, often at its first step in the second functional, once it is predicted to gain under 4 meV more in the first or 8 meV in the second, and that gain is counted. One that runs out of steps may have up to 50 meV left. The size correction (after Kumagai and Oba) uses a static permittivity of 10.4 to 11.2 by axis.", "The remaining notes are on the crystal's structure and ground state.", "r²SCAN puts Cu's and Ag's filled d levels too high, so such a compound's gap is typically 0.6 to 1.1 eV too narrow, and can close."], "values": {"host_band_gap_eV": 1.74, "stable_charges": [0, -1], "transition_levels": [{"charges": "0/-1", "above_valence_band_eV": 0.06, "below_conduction_band_eV": 1.68, "kind": "shallow acceptor"}], "formation_energy_with_fermi_level_at_valence_band_top_eV": {"0": 0.56, "-1": 0.62}, "formation_energy_with_fermi_level_in_mid_gap_eV": -0.25, "growth_for_these_energies": {"favours_the_defect": "most", "chemical_potentials_from_elements_at_0_K_eV": {"Cu": -0.54}, "in_equilibrium_with": ["the phases into which the crystal would decompose, in its place", "elemental Se", "solid CuGaSe₂ from the Materials Project", "solid Ga₂Se₃ from the Materials Project"]}, "opposite_growth": {"chemical_potentials_from_elements_at_0_K_eV": {"Cu": 0.0}, "in_equilibrium_with": ["the phases into which the crystal would decompose, in its place", "elemental Cu"], "adds_to_formation_energy_eV": 0.54}}, "structure": {"cell": {"a": 5.437, "b": 5.477, "c": 10.821}, "sites": [["Cu", "4c", 0, 0.25, 0.1101], ["Ga", "4c", 0, 0.25, 0.6216], ["Se", "4a", 0.7593, 0, 0.25], ["S", "4b", 0.25, 0.9949, 0]], "relaxed_in": "r²SCAN", "starting_structure": "a calculated one from the Materials Project"}, "ground_state": {"method": "r²SCAN", "program": "our DFT code", "energy_above_hull_meV_per_atom": 8, "magnetic_order": "none"}, "notes_on_the_results": {"notes": ["Aligned by the mean electrostatic potential, HSE06's valence-band top lies 0.64 eV below r²SCAN's, and its conduction-band bottom 0.19 eV above r²SCAN's, whose gap is 0.91 eV with the supercell's settings. Unless it is said below, a deep level stays put while those edges move, so its depth changes by that edge's shift.", "The level (0/−1) is shallow: no deeper state of its hole was found by a search that began in PBEsol, and a hydrogen-like model with a calculated band mass of 0.51 free-electron masses binds it by roughly 0.06 eV.", "At a charge of −1, its 2 nearest S (at first 2.28 Å away) move by under 0.05 Å on average, and its 2 nearest Se (at first 2.42 Å away) move about 0.15 Å inwards.", "These energies put the crystal 8 meV per atom above its competing phases of other formulas, which is within the functional's error, so it is taken as level with them, which narrows the chemical potentials' range or fixes them.", "With the Fermi level less than 1.12 eV below the conduction-band bottom its energy is below zero, so it would form until it had pushed the Fermi level back."]}, "run_times": {"this_property": ["Our DFT code, r²SCAN single point (8 atoms, 72 k-points): 7 s on 4 vCPUs (Intel Xeon 6975P-C).", "Our DFT code, HSE06 single point with band energies (8 atoms, 5×5×5 k-mesh, bands at 1 k-point): 80 s on 16 vCPUs (AMD EPYC).", "Our DFT code, r²SCAN single point with band energies (8 atoms, 128 k-points, bands at 4 k-points): 19 s on 4 vCPUs (AMD EPYC).", "Our DFT code, r²SCAN DFPT Γ-point phonons, permittivity and Born charges with their ground state (8 atoms, 128 k-points, 10×10×10 k-mesh for the density and further k-points of its own for the field's response): 81 s on 16 vCPUs (AMD EPYC).", "pydefect, finite-size charge corrections, 5 runs: 2 to 3 s each on 4 vCPUs, summing to 11 s.", "Its runs, timed or not, include those on the perfect crystal, and any on an element, but not those behind its hull of competing phases."]}}